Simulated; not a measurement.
{"material": "amorphous Ta₅₁Zr₄₉ oxide", "family": "amorphous high-κ oxides", "design": {"base": "Zr", "second": "Ta", "second_percent": 51, "third": null, "third_percent": 0, "fourth": null, "fourth_percent": 0, "nitrogen": 0}, "nominal_atomic_percent": {"O": 69.28, "Ta": 15.67, "Zr": 15.05}, "method": "One cell of this glass, which learned potentials quenched from the melt and DFT then relaxed. One cell's values scatter about the glass's. Springs kept the hot anions from pairing. So fast a quench leaves more disorder than a real glass has, and the composition may really crystallise or unmix. VASP then calculated the cells in r²SCAN+rVV10 at one k-point, without spin. A cell counts as relaxed if no force is over 0.15 eV/Å. A learned potential proposes how the ions follow a strain or a field, and directions in which it slides are pinned. That can leave one cell's modulus a fifth too high. The moduli are Voigt's averages, an upper bound. Neighbours are counted within 1.32 times the cation's usual distance to its three nearest anions, and their means are over the cations. The mean bond length averages each kind of bond's median. The formation energy is from the elements' crystals and molecules, whose runs had their own cutoff and k-meshes, with no correction. The electrons' responses are plain r²SCAN's. The spectrum is of independent electrons on a finer mesh, with the empty bands raised by HSE06's shift. Tauc's line is fitted where α is 30,000 to 200,000 per cm, and no gap is given where it ends well below the cells' lowest transitions. The index is at 633 nm, from ε∞ in a finite field, with that spectrum's dispersion.", "check_against_measurements": {"summary": "Against measurements on dense films and bulk glasses of oxides and oxynitrides, this method's mean error, and its root-mean-square error in a change, were: density 1% low and 5% (45 cases); Young's modulus 18% low and 21% (29 cases); index 1% high and 3% (34 cases); dielectric constant κ 3% low and 37% (76 cases); Tauc gap 13% low and 23% (31 cases, and 1 with no value). Over amorphous materials of all sorts, they were 1% high and 2% for 50 bond lengths, and 1% high and 13% for 53 coordination numbers. No formation energy or thermal conductivity was compared.", "properties": {"density": {"bar": "met", "least_change_taken_as_resolved": "12%"}, "Young's modulus": {"bar": "missed, with an error in a change of 21% (23% among films), against a bar of 11% and 64% for predicting no change", "least_change_taken_as_resolved": "26%"}, "refractive index": {"bar": "missed, with an error in a change of 4.1% among films, against a bar of 3.5% and 19% for predicting no change", "least_change_taken_as_resolved": "7%"}, "dielectric constant κ": {"bar": "missed, with an error in a change of 37% (45% among films), against a bar of 15% and 90% for predicting no change", "least_change_taken_as_resolved": "57%"}, "Tauc gap": {"bar": "missed, with an error in a change of 23%, against a bar of 9% and 39% for predicting no change", "least_change_taken_as_resolved": "26%"}, "mean bond length": {"bar": "missed, with an error in a change of 2.7% among films, against a bar of 2% and 22% for predicting no change", "least_change_taken_as_resolved": "4%"}, "mean coordination number": {"bar": "missed, with an error in a change of 13% (15% among films), against a bar of 10% and 69% for predicting no change", "least_change_taken_as_resolved": "17%"}}}, "known_limit": "In the comparison with measurements, five of nine films with much La or Zr had a calculated κ of 1.6 to 1.8 times the measured one, though two of LaLuO₃ had a third too little. So a rise in κ that comes from adding either may not be real.", "atoms_in_the_cell": {"O": 70, "Ta": 16, "Zr": 15}, "density_g_per_cm3": 6.844, "youngs_modulus_gpa": 124.545, "mean_coordination": 6.258, "mean_bond_length_angstrom": 2.059, "formation_energy_ev_per_atom": -3.32, "bulk_modulus_gpa": 101.467, "shear_modulus_gpa": 48.071, "failures": [], "structure_from_the_learned_potential": {"cubic_cell_side_angstrom": 10.986, "positions_angstrom": {"O": [[9.491, 6.122, 7.996], [2.885, 9.365, 3.744], [6.783, 5.933, 1.394], [1.993, 9.133, 6.113], [7.587, 9.762, 9.048], [8.271, 3.919, 6.724], [8.244, 8.0, 7.054], [4.456, 4.647, 2.008], [5.935, 7.452, 8.474], [4.337, 8.056, 5.602], [10.544, 3.761, 7.97], [10.956, 0.782, 9.383], [7.122, 8.045, 4.729], [9.302, 10.503, 6.914], [0.432, 9.427, 1.939], [0.617, 10.947, 4.282], [5.955, 9.421, 1.637], [6.326, 10.047, 6.389], [3.288, 7.6, 8.72], [4.896, 1.788, 8.198], [7.386, 1.136, 7.665], [0.897, 0.822, 6.798], [0.843, 3.389, 10.304], [6.758, 3.705, 8.697], [9.577, 4.753, 10.465], [5.215, 5.579, 6.67], [1.478, 4.014, 1.856], [7.155, 8.108, 10.948], [2.579, 0.11, 9.492], [4.799, 3.103, 5.876], [7.336, 2.252, 5.024], [1.896, 3.146, 6.587], [6.381, 1.003, 10.26], [1.173, 0.789, 1.015], [7.652, 5.871, 9.614], [5.318, 2.486, 2.923], [10.052, 2.498, 1.164], [4.539, 4.85, 9.666], [5.021, 7.214, 3.048], [4.172, 7.533, 0.251], [9.526, 5.039, 2.061], [9.091, 7.696, 2.094], [3.146, 0.858, 5.579], [6.572, 3.372, 0.473], [2.89, 5.118, 7.528], [9.311, 5.71, 5.065], [6.688, 4.943, 4.024], [1.043, 7.078, 3.429], [2.522, 2.58, 8.921], [2.491, 1.262, 3.074], [4.04, 10.358, 7.484], [8.801, 2.456, 9.539], [0.857, 6.536, 6.016], [10.95, 8.342, 7.742], [5.349, 0.072, 4.06], [3.057, 9.909, 1.083], [0.128, 6.538, 0.578], [7.155, 0.584, 1.695], [1.081, 5.804, 9.154], [2.574, 3.45, 4.25], [7.855, 2.885, 2.672], [5.214, 9.852, 10.026], [3.523, 5.826, 4.73], [9.885, 8.578, 5.193], [3.613, 2.352, 0.338], [9.42, 7.798, 10.072], [8.696, 0.055, 10.842], [8.042, 10.782, 4.226], [10.467, 2.843, 4.577], [1.25, 8.672, 10.228]], "Ta": [[10.036, 6.909, 6.256], [8.664, 4.299, 8.696], [7.759, 7.66, 8.845], [6.859, 10.21, 0.123], [0.199, 7.465, 9.369], [7.982, 9.491, 5.584], [10.83, 4.153, 0.975], [5.615, 7.581, 1.346], [10.932, 7.665, 2.08], [4.439, 6.189, 8.371], [3.388, 4.262, 5.793], [6.739, 1.133, 3.525], [1.305, 4.068, 8.421], [6.218, 4.166, 2.328], [1.97, 10.498, 2.455], [1.416, 1.431, 10.335]], "Zr": [[3.215, 3.04, 2.235], [8.183, 2.018, 0.573], [2.351, 7.534, 4.924], [2.842, 1.067, 7.546], [1.281, 1.851, 4.858], [0.233, 10.048, 6.082], [8.638, 6.338, 0.568], [3.251, 9.127, 10.172], [5.842, 10.858, 8.284], [9.025, 0.483, 8.788], [6.532, 2.792, 6.894], [8.783, 3.787, 4.545], [4.161, 10.071, 5.385], [5.668, 6.68, 4.88], [5.088, 2.885, 10.04]]}}, "structure_relaxed_by_dft": {"cubic_cell_side_angstrom": 10.931, "positions_angstrom": {"O": [[9.438, 6.164, 8.025], [2.897, 9.271, 3.742], [6.732, 5.902, 1.363], [2.014, 9.091, 6.089], [7.583, 9.701, 8.979], [8.218, 3.995, 6.729], [8.22, 7.954, 6.954], [4.375, 4.651, 1.955], [5.922, 7.426, 8.367], [4.347, 7.979, 5.632], [10.489, 3.806, 7.963], [0.022, 0.877, 9.335], [7.104, 7.996, 4.645], [9.241, 10.445, 6.821], [0.414, 9.28, 1.987], [0.623, 10.861, 4.241], [5.915, 9.395, 1.628], [6.319, 9.996, 6.327], [3.247, 7.587, 8.652], [4.87, 1.773, 8.091], [7.381, 1.157, 7.601], [0.857, 0.825, 6.763], [0.863, 3.416, 10.287], [6.679, 3.666, 8.663], [9.412, 4.676, 10.548], [5.2, 5.475, 6.64], [1.474, 3.955, 1.877], [7.112, 8.064, 10.892], [2.577, 0.124, 9.471], [4.807, 3.04, 5.77], [7.382, 2.306, 4.929], [1.899, 3.122, 6.582], [6.303, 1.007, 10.175], [1.128, 0.718, 1.044], [7.579, 5.852, 9.555], [5.273, 2.477, 2.881], [10.011, 2.458, 1.169], [4.486, 4.848, 9.633], [4.976, 7.181, 3.047], [4.133, 7.466, 0.228], [9.525, 4.935, 2.313], [8.951, 7.605, 2.156], [3.121, 0.838, 5.564], [6.462, 3.351, 0.425], [2.874, 5.118, 7.489], [9.273, 5.708, 5.048], [6.657, 4.92, 3.954], [1.041, 6.921, 3.486], [2.589, 2.611, 8.901], [2.489, 1.215, 3.075], [4.028, 10.294, 7.46], [8.756, 2.454, 9.454], [0.877, 6.497, 6.064], [10.888, 8.372, 7.717], [5.343, 0.107, 4.065], [3.058, 9.837, 1.093], [0.028, 6.445, 0.67], [7.106, 0.612, 1.642], [1.082, 5.808, 9.155], [2.564, 3.415, 4.241], [7.795, 2.901, 2.558], [5.207, 9.78, 9.947], [3.541, 5.766, 4.69], [9.872, 8.519, 5.115], [3.493, 2.27, 0.336], [9.372, 7.779, 10.053], [8.65, 0.086, 10.741], [8.039, 10.74, 4.126], [10.444, 2.844, 4.495], [1.235, 8.636, 10.248]], "Ta": [[9.998, 6.887, 6.245], [8.575, 4.294, 8.652], [7.747, 7.64, 8.76], [6.824, 10.174, 0.11], [0.199, 7.461, 9.331], [7.957, 9.451, 5.492], [10.758, 4.14, 1.055], [5.564, 7.553, 1.341], [10.807, 7.546, 2.21], [4.413, 6.176, 8.328], [3.407, 4.219, 5.778], [6.732, 1.15, 3.49], [1.311, 4.068, 8.411], [6.139, 4.158, 2.249], [1.943, 10.402, 2.468], [1.472, 1.473, 10.367]], "Zr": [[3.216, 2.99, 2.254], [8.138, 2.05, 0.52], [2.371, 7.461, 4.933], [2.818, 1.054, 7.53], [1.27, 1.839, 4.837], [0.246, 9.987, 6.048], [8.563, 6.359, 0.555], [3.238, 9.094, 10.118], [5.84, 10.804, 8.218], [9.056, 0.5, 8.699], [6.538, 2.81, 6.81], [8.808, 3.86, 4.297], [4.153, 10.008, 5.368], [5.673, 6.615, 4.855], [4.992, 2.853, 9.931]]}}, "run_times": ["melt and quench on the learned potential PET-MAD-S 1.6 (with VASP's single points, to correct its pressure), 6 runs (101 to 104 atoms): 6,889 to 23,918 s each on 4 vCPUs (AMD EPYC).", "r²SCAN+rVV10 relaxation in VASP, 6 runs (101 to 104 atoms): 391 to 1,819 s each on 16 vCPUs (AMD EPYC, Intel Xeon).", "r²SCAN response to a field in VASP, 4 runs (101 to 104 atoms): 2,574 to 5,003 s each on 16 vCPUs (AMD EPYC).", "r²SCAN+rVV10 force constants in VASP, 4 runs (101 to 104 atoms): 647 to 906 s each on 16 vCPUs (AMD EPYC).", "r²SCAN+rVV10 elastic constants in VASP, 6 runs (101 to 104 atoms): 787 to 1,692 s each on 16 vCPUs (AMD EPYC, Intel Xeon).", "HSE06 levels in VASP, 4 runs (101 to 104 atoms): 177 to 299 s each on 16 vCPUs (AMD EPYC, Intel Xeon).", "r²SCAN optical spectrum in VASP, 4 runs (101 to 104 atoms): 680 to 1,170 s each on 16 vCPUs (AMD EPYC)."]}